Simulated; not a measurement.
{"series": "Ru(acac)(CO)2* → Ru(CO)2* + acac* (acac is acetylacetonate, C5H7O2), on the clean faces of conductors", "what_changes": "the face", "about": "These values are gathered from the members' own records, and the series may have further members that aren't given here. A pair of members is compared in the methods that have both. The methods disagree on it if two put it in opposite orders, each by more than any stated margin, and it's otherwise too close to tell if one is within that margin. Signs are counted likewise. A percentage is null where the mean size is within the margin. Agreement between methods doesn't show that they're right.", "quantities": [{"quantity": "the reaction's energy, in eV", "methods_and_checks": ["Plane-wave PAW DFT. rev-vdW-DF2 made the structures and vibrations, from starts that learned potentials proposed, and r²SCAN+rVV10, optB88-vdW and RPBE are single points on those structures. optB88-vdW is close kin to rev-vdW-DF2, so their agreement shows little, and RPBE has no dispersion, so it binds large fragments too weakly. A star marks what is adsorbed. Each fragment is alone in its cell on a clean face, where a film that grows is crowded and rough. Energies are electronic, with no zero-point energy unless they say so. Against 9 binding energies of H, O and small molecules on Ru, Rh and Ir, derived from measurements, the mean absolute error was 0.33 eV (29% of the mean size) in rev-vdW-DF2, 0.49 (43%) in r²SCAN+rVV10, 0.33 (29%) in optB88-vdW and 0.29 (25%) in RPBE. In rev-vdW-DF2, all of them were too strong. RPBE's error is mostly that of NH₃ and two alkanes, which it binds too weakly or not at all. In rev-vdW-DF2, 7 differences between them of over 0.2 eV (0.61 on average) were 25% off, and 100% had the right sign. So rev-vdW-DF2 missed our pass mark (0.2 eV and 25%, with differences under 50% off and 85% right in sign). Trends between faces are barely tested. No measured case had a halogen, a precursor or a large ligand, or was on Mo or a compound. In all 26 whole reactions that were checked against tabulated enthalpies (of metal halides, carbonyls and RuO₄), all four methods put the way from the gaseous precursor to the film too far uphill, by a mean 1.6 to 1.9 eV a molecule (47% to 57% of the mean size). Their spread doesn't show this error, and how it's shared among the steps is unknown."], "members": [{"member": "CsCl-type RuSi(110)", "rev-vdW-DF2": 0.44, "r²SCAN+rVV10": 0.49, "optB88-vdW": 0.41, "RPBE": 0.26}, {"member": "Ru(0001)", "note": "Ru(acac)(CO)2* has a ligand that touches its Ru only by another atom than the usual C, which is 2.64 Å away. Ru(CO)2* has a ligand that touches its Ru only by another atom than the usual C, which is 2.55 Å away.", "rev-vdW-DF2": 0.09, "r²SCAN+rVV10": 0.02, "optB88-vdW": 0.19, "RPBE": 0.26}, {"member": "Ru(10-11)", "rev-vdW-DF2": -0.56, "r²SCAN+rVV10": -0.71, "optB88-vdW": -0.29, "RPBE": 0.01}, {"member": "Ru(10-15)", "rev-vdW-DF2": -0.51, "r²SCAN+rVV10": -0.5, "optB88-vdW": -0.42, "RPBE": -0.64}, {"member": "RuAl(100)", "rev-vdW-DF2": -0.17, "r²SCAN+rVV10": 0.15, "optB88-vdW": -0.24, "RPBE": -0.36}, {"member": "RuAl(110)", "rev-vdW-DF2": -0.32, "r²SCAN+rVV10": -0.55, "optB88-vdW": -0.17, "RPBE": 0.11}], "agreement": {"margin": 0.05, "all methods but RPBE": {"on_each_member's_sign": {"agree": 4, "disagree": 1, "too_close_to_tell": 1}, "on_each_pair's_order": {"agree": 10, "disagree": 3, "too_close_to_tell": 2}}, "all methods": {"on_each_member's_sign": {"agree": 2, "disagree": 2, "too_close_to_tell": 2}, "on_each_pair's_order": {"agree": 9, "disagree": 4, "too_close_to_tell": 2}}, "r²SCAN+rVV10 against rev-vdW-DF2": {"on_each_member's_sign": {"agree": 4, "disagree": 1, "too_close_to_tell": 1}, "on_each_pair's_order": {"agree": 12, "disagree": 1, "too_close_to_tell": 2}, "mean_difference": -0.0117, "mean_absolute_difference_as_percent_of_the_mean_size": 39.7, "mean_absolute_difference_in_changes_between_members_as_percent_of_their_mean_size": 49.4}, "optB88-vdW against rev-vdW-DF2": {"on_each_member's_sign": {"agree": 6, "disagree": 0}, "on_each_pair's_order": {"agree": 12, "disagree": 1, "too_close_to_tell": 2}, "mean_difference": 0.085, "mean_absolute_difference_as_percent_of_the_mean_size": 34.0, "mean_absolute_difference_in_changes_between_members_as_percent_of_their_mean_size": 32.4}, "RPBE against rev-vdW-DF2": {"on_each_member's_sign": {"agree": 4, "disagree": 1, "too_close_to_tell": 1}, "on_each_pair's_order": {"agree": 11, "disagree": 2, "too_close_to_tell": 2}, "mean_difference": 0.112, "mean_absolute_difference_as_percent_of_the_mean_size": 79.9, "mean_absolute_difference_in_changes_between_members_as_percent_of_their_mean_size": 85.3}}}, {"quantity": "the barrier, as the rise from the reactants to the highest of them, the top and the products, in eV", "methods_and_checks": ["Plane-wave PAW DFT. rev-vdW-DF2 made the structures and vibrations, from starts that learned potentials proposed, and r²SCAN+rVV10, optB88-vdW and RPBE are single points on those structures. optB88-vdW is close kin to rev-vdW-DF2, so their agreement shows little, and RPBE has no dispersion, so it binds large fragments too weakly. A star marks what is adsorbed. Each fragment is alone in its cell on a clean face, where a film that grows is crowded and rough. Energies are electronic, with no zero-point energy unless they say so. Against 15 barriers of small molecules on Ru, Rh, Ir and NiAl, derived from measurements (three are those of functionals that match molecular beams, one of them RPBE), the mean absolute error was 0.41 eV (46% of the mean size) in rev-vdW-DF2, 0.50 (55%) in r²SCAN+rVV10, 0.35 (39%) in optB88-vdW and 0.16 (18%) in RPBE. On average rev-vdW-DF2 put the 7 from the gas 0.56 eV (77%) too low, the 5 splittings on the surface 0.29 eV (31%) too low and the 3 recombinations 0.28 eV (22%) too high. In rev-vdW-DF2, 29 differences between them of over 0.2 eV (0.87 on average) were 58% off, and 86% had the right sign. So rev-vdW-DF2 missed our pass mark (0.2 eV and 25%, with differences under 50% off and 85% right in sign). RPBE met it. Trends between faces are barely tested. No measured case had a halogen, a precursor or a large ligand, or was on Mo or a silicide. In all 26 whole reactions that were checked against tabulated enthalpies (of metal halides, carbonyls and RuO₄), all four methods put the way from the gaseous precursor to the film too far uphill, by a mean 1.6 to 1.9 eV a molecule (47% to 57% of the mean size). Their spread doesn't show this error, and how it's shared among the steps is unknown."], "members": [{"member": "CsCl-type RuSi(110)", "note": "The saddle's mode hardly changes the reacting Ru–O distance, so it's mainly another motion, such as a turn, a slide or an approach to the slab.", "rev-vdW-DF2": 1.45, "r²SCAN+rVV10": 1.61, "optB88-vdW": 1.43, "RPBE": 1.36}, {"member": "Ru(0001)", "note": "Ru(acac)(CO)2* has a ligand that touches its Ru only by another atom than the usual C, which is 2.64 Å away. Ru(CO)2* has a ligand that touches its Ru only by another atom than the usual C, which is 2.55 Å away.", "r²SCAN+rVV10": 0.85, "optB88-vdW": 0.93, "RPBE": 0.85}, {"member": "Ru(10-11)", "rev-vdW-DF2": 1.24, "r²SCAN+rVV10": 1.29, "optB88-vdW": 1.21, "RPBE": 1.27}, {"member": "Ru(10-15)", "rev-vdW-DF2": 0.34, "r²SCAN+rVV10": 0.43, "optB88-vdW": 0.32, "RPBE": 0.22}, {"member": "RuAl(100)", "note": "The Ru–O distance is already 2.46 Å in the minimum before this saddle, which is past what counts as a bond. ", "rev-vdW-DF2": 0.27, "r²SCAN+rVV10": 0.44, "optB88-vdW": 0.24, "RPBE": 0.02}, {"member": "RuAl(110)", "note": "The reactants are still whole on both sides of this saddle, so it only changes how they're bound.", "rev-vdW-DF2": 0.92, "r²SCAN+rVV10": 0.8, "optB88-vdW": 0.89, "RPBE": 1.03}]}]}